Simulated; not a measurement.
{"formula": "BaCeCuSe3", "space_group": "Cmcm", "property": "refractive index and optical absorption", "method": {"name": "r²SCAN+rVV10 by independent particles, moved to HSE06's gap, without excitons, local fields, phonons or spin–orbit coupling", "program": "dft", "known_error": "We have no test on magnets, and in our tests on 54 other crystals with direct gaps over 1.2 eV, it missed the refractive index measured below the gap by 3% on average."}, "notes": ["Spin–orbit coupling, which is left out, splits a partly filled f shell, and may change the gap and this spectrum markedly.", "The onsets share the error of HSE06's gap. We have no test on such magnets, and in our tests on 44 magnetic insulators of 3d metals HSE06 missed the measured gap by 0.7 eV on average.", "The remaining notes are on the crystal's structure and ground state.", "r²SCAN leaves the 4f electron of trivalent Ce at the Fermi level, which can make an insulator a metal. A partly filled 4f shell has several states in r²SCAN, and a calculation can end in one that is up to 0.1 eV per atom above the lowest.", "Beside the open 4f shell of trivalent Ce, Eu or Yb, the gap in r²SCAN+rVV10 usually opens at the 4f levels, and was 4 to 8 times too narrow in our tests on five oxides.", "r²SCAN+rVV10 can choose the wrong magnetic order, or give one to a crystal that really has none."], "caution": "Some of these results are doubtful; see the notes after them.", "values": {"refractive_index_at_long_wavelengths": 2.37, "electronic_permittivity": 5.62, "refractive_index_at_589_nm": 2.48, "refractive_index_at_589_nm_by_polarisation": {"along a": 2.51, "along b": 2.42, "along c": 2.52}, "birefringence_at_long_wavelengths": 0.077, "birefringence_at_589_nm": 0.1, "abbe_number": null, "onset_of_direct_absorption_at_1_per_μm_eV": 2.85, "onset_above_band_gap_eV": 0.87, "onset_of_direct_absorption_at_10_per_μm_eV": 4.13, "direct_absorption_at_589_nm_per_μm": 0, "efficiency_of_an_ideal_solar_cell_0.5_μm_thick_by_direct_absorption_percent": 4.7}, "structure": {"cell": {"a": 4.252, "b": 13.88, "c": 11.006}, "sites": [["Ba", "4c", 0, 0.2547, 0.25], ["Ce", "4a", 0, 0, 0], ["Cu", "4c", 0, 0.5335, 0.25], ["Se", "4c", 0, 0.932, 0.25], ["Se", "8f", 0, 0.3615, 0.5706]], "relaxed_in": "r²SCAN+rVV10", "starting_structure": "a calculated one from the Open Quantum Materials Database"}, "ground_state": {"method": "r²SCAN+rVV10", "program": "dft", "energy_above_hull_meV_per_atom": 0, "magnetic_order": "antiferromagnetic", "kind_of_order_is_decided_in_this_method": false}, "notes_on_the_results": {"notes": ["Every transition is moved up by 1.78 eV, which makes the least direct gap 2.24 eV, as in HSE06. The band gap in HSE06 is 1.98 eV, and without phonons nothing is absorbed between the two.", "The transition across r²SCAN+rVV10's least direct gap is forbidden or nearly so: its Kane energy 2|p|²/m is under 0.01 eV. The first transition at that point whose mean Kane energy is 1 eV or more lies 2.55 eV higher.", "Direct absorption that is under 1 per μm, but can still matter in a thick piece, begins at the least direct gap of 2.24 eV.", "Some polarisation reaches 1 per μm at 2.82 eV, and each has done so by 3.45 eV. But they don't all reach it at once until 3.78 eV. By axis, it is first reached at 2.84 eV along a, 3.45 eV along b and 2.82 eV along c.", "Up to 9 eV, the mean ε₂, smoothed by 0.1 eV, has peaks of 8.7 at 5.7 eV and 8.2 at 7.5 eV.", "The mean index rises by 0.0851 from 656 to 486 nm, for an Abbe number of 17.4, which doesn't count, since the crystal absorbs at or near those wavelengths.", "Sunlight (AM1.5G) offers 15.1 mA/cm² above the band gap of 1.98 eV, of which a film 500 nm thick on a mirror, with no reflection at its front, absorbs 3.1 by direct transitions. With only the radiative loss of a perfect absorber with that gap, a film's efficiency would be 4.7%. That is as uncertain as the absorption near the edge.", "The shift exceeds the gap that it corrects, so the strength of the absorption near the edge is uncertain. Where that absorption is strong, the index is uncertain too, even at long wavelengths. In a magnet one shift for all transitions is crude, and those within an ion's own shell, which colour many such crystals, are missing. r²SCAN+rVV10 misplaces the f levels of Ce, so the transitions from or to them are unreliable.", "The remaining notes are on the crystal's structure and ground state.", "The magnetic order is undecided, since the states that were compared may fill their orbitals differently.", "An earlier run with moments ended about 16 meV per atom below the ground state that is given, in a state of the electrons that the final runs didn't find again. So the crystal's energy is probably too high by about that, and the differences between its magnetic orders are in doubt."]}, "run_times": {"this_property": ["HSE06 single point with band energies, 2 runs (24 atoms, 12 k-points, bands at 7 k-points, spin-polarised): 19 to 28 min each on 32 vCPUs.", "PBEsol+U single point, 2 runs (24 atoms, 4 k-points, spin-polarised): 36 s to 12 min each on 4 vCPUs (Intel Xeon).", "PBEsol+U search for the lowest filling of the orbitals (24 atoms, 4 k-points, spin-polarised, light settings): 9.2 min on 4 vCPUs (Intel Xeon).", "r²SCAN+rVV10 single point with independent-particle optics, with its SCF unconverged (24 atoms, 60 k-points, 184 empty bands, spin-polarised): 6.5 min on 16 vCPUs (Intel Xeon).", "r²SCAN+rVV10 single point with independent-particle optics, 2 runs (24 atoms, 60 k-points, spin-polarised): 13 min (1 k-point for the optics, 99 empty bands) and 1.7 h (184 empty bands, k·p interpolation between the k-points) on 16 vCPUs.", "Together these used 59 vCPU-hours."]}}